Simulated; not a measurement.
{"material": "Ruddlesden–Popper Ba₃Ti₂O₇, stress-free", "wanted": "its permittivity, soft modes and gap, as a capacitor's dielectric", "series": ["Ruddlesden–Popper A₃Ti₂O₇, stress-free: A changes", "Ruddlesden–Popper Baₙ₊₁TiₙO₃ₙ₊₁, stress-free: n changes", "Ruddlesden–Popper Ba₃M₂O₇, stress-free: M changes"], "method": "Plane-wave PAW DFT in VASP 6.6.1 (a patched build, r10), at 0 K and without spin, in a neutral periodic cell, Ba₆Ti₄O₁₄. It has a cutoff of 600 eV, mostly the GW potentials, a correction for Pulay stress, and 16 k-points, moved a quarter of a step off Γ. The learned potential PET-MAD searched for distortions from 34 shaken starts, and PBEsol relaxed its lowest 3 minima and went on from the lowest. Each functional relaxed the atoms and the lattice itself, and went on downhill wherever a vibration at Γ was unstable, alone or with a strain, whose stiffness was taken from the learned potential. So only distortions with this cell's period were tried. Force constants are by central differences: along all 69 directions in PBEsol, and along the soft and polar ones (10 in r²SCAN+rVV10 and 12 in the LDA) in the others, with PBEsol's between the rest. Optical permittivities and Born charges are by perturbation theory, which VASP doesn't have for meta-GGAs. So each permittivity that is labelled r²SCAN+rVV10 has that functional's structure and forces, but PBEsol's optical part and Born charges on that structure. For fields of 1 MV/cm, the atoms are relaxed at fixed strain under the field's forces on their zero-field Born charges, with the symmetry that the field leaves. Gaps are on a finer mesh through Γ. A hybrid's is for the r²SCAN+rVV10 structure, as PBEsol's gap there plus the hybrid's change from it on a coarse mesh. The dielectric-dependent hybrid is PBE0 with its share of exact exchange set to 1 over PBEsol's mean optical permittivity there.", "definitions": "Permittivities are relative and at fixed strain, for one domain with classical ions at 0 K, and have no part from moving walls, hopping defects or carriers. a, b and c are the conventional axes of the ideal Ruddlesden–Popper structure, as this cell deforms them. Where it shears them, values along a, b and c are along the three perpendicular directions that lie nearest to them. A mean is a third of the trace. A numerical range is for every force constant being 0.1 eV/Å² stiffer or softer, and a permittivity is given as over a value where a direction that carries a dipole is too flat to resolve. The permittivity between two fields is the change in electric displacement over the change in field, each applied to the relaxed cell. An axis's soft mode is the lowest transverse vibration that gives at least a tenth of the ions' permittivity along it, or else the one that gives most. Where several give about a tenth, a slight change in the forces can change which that is. A negative frequency is an imaginary one. A polar distortion is one that allows a polarisation which the ions on their ideal sites wouldn't, and may be only a dopant's off-centring. Shifts are from the nearest ideal sites, less the anions' mean shift. Their polarisation has no part from the electrons, and includes that of the atoms that move around a dopant or vacancy, which isn't ferroelectricity. Space groups hold within 0.012 Å, and coordinations are Hoppe's effective ones. A cell's framework is the bonds of the cations on Ti's sites, up to 1.3 times each one's mean length. The cell counts as its phase while it keeps most of the ideal framework's bonds, gains few others, and keeps roughly its shape, so it may be tilted, distorted, or rebuilt around a dopant.", "known_errors": ["Against measurements, where the first method is judged by marks that were set beforehand. In these checks alone, a cell with any polar distortion counts as having a 1/ε of 0, since none of the measured crystals is ferroelectric.", "1/ε of titanates and KTaO₃ at room temperature, in r²SCAN+rVV10, PBEsol and the LDA: 5 values are off by a mean 46%, 61% and 32%, or with signs −43%, −61% and −12% (mark 20%). That misses. Scored again afterwards, with each polar cell's own permittivity: 5 values are off by a mean 36%, 42% and 32%, or with signs −33%, −41% and −12%.", "1/ε of rutile, titanates and BaZrO₃ under 50 K, in r²SCAN+rVV10, PBEsol and the LDA: 6 values are off by a mean 32%, 49% and 31%, or with signs −27%, −49% and −2.7% (mark 20%). That misses.", "1/ε between undoped oxides or their axes, in r²SCAN+rVV10, PBEsol and the LDA: 20 changes are off by 23%, 24% and 26% of their mean size (mark 50%); the sign is right in 20, 20 and 20 of 20 (mark 80%). That passes. Scored again afterwards, with each polar cell's own permittivity: 20 changes are off by 24%, 26% and 26% of their mean size; the sign is right in 20, 19 and 20 of 20.", "Whether a crystal, alloy or strained film is ferroelectric when cold, in r²SCAN+rVV10, PBEsol and the LDA: it's right in 17, 15 and 17 of 19 (mark 80%). That passes.", "SrTiO₃'s permittivity between ±1 MV/cm at room temperature, from a fit that is probably extrapolated, and which of two directions in rutile a field lowers more, in r²SCAN+rVV10, PBEsol and the LDA: 1 value is off by 39%, 54% and 17%, or with signs 39%, 54% and 17% (mark 30%); the sign is right in 1, 1 and 1 of 1 (mark 100%). That misses.", "Undoped oxides' soft modes at room temperature, in r²SCAN+rVV10, PBEsol and the LDA: 11 values are off by a mean 17%, 27% and 15%, or with signs −14%, −27% and −9% (mark 15%). That misses.", "Undoped oxides' lattice constants at room temperature, in r²SCAN+rVV10, PBEsol and the LDA: 12 values are off by a mean 0.2%, 0.3% and 1.2%, or with signs −0.2%, −0.3% and −1.2% (mark 0.5%). That passes.", "Undoped oxides' optical permittivity, which for the first method is PBEsol's on its structure, in r²SCAN+rVV10, PBEsol and the LDA: 7 values are off by a mean 15%, 16% and 15%, or with signs 15%, 16% and 15% (mark 10%). That misses.", "Undoped oxides' gaps, mostly optical ones, in HSE06, the dielectric-dependent hybrid, r²SCAN+rVV10, PBEsol and the LDA: 18 values are off by a mean 8%, 6%, 29%, 42% and 40%, or with signs −2.6%, 3.0%, −29%, −42% and −40% (mark 10%); 11 changes are off by 38%, 20%, 38%, 48% and 43% of their mean size (mark 50%); the sign is right in 10, 11, 10, 9 and 10 of 11 (mark 80%). That passes.", "A ferroelectric cell's permittivity is that of one frozen domain. So a dopant or strain that makes it more polar can lower it here, and yet raise it at room temperature, by bringing the Curie point nearer. No such permittivity has a check against measurements.", "A finer k-mesh moved a soft mode's force constant by up to 0.1 eV/Å² in rutile, anatase and SrTiO₃, which is about 3% of a permittivity of 100, and 30% of one of 1,000. Equivalent axes can differ by as much. Four cases were repeated whole on finer meshes, which moved their gaps by under 1%.", "In the first 63 repeats in Quantum ESPRESSO, with other potentials, PBEsol's 1/ε differed by a median 3%. Soft crystals differed more: KTaO₃'s permittivity was about 330 here and 2,500 there, and BaO's 109 and 75.", "The learned potential slightly favours polar forms. Of the first 135 cells that were searched again from another seed, two ended lower, by 1 and 4 meV per formula unit. "], "doubts": ["Some of these results are doubtful; see the notes after them."], "static_permittivity_along_a_b_c": {"r²SCAN+rVV10": [57.4, 57.4, 27.6], "PBEsol": [70.6, 70.6, 28.7], "LDA": [253, 253, 27.4]}, "mean_static_permittivity": {"r²SCAN+rVV10": 47.5, "PBEsol": 56.6, "LDA": 178}, "principal_static_permittivities": {"r²SCAN+rVV10": [27.6, 44.2, 70.6], "PBEsol": [28.7, 55.0, 86.2], "LDA": [27.4, 196, 311]}, "optical_permittivity_along_a_b_c": {"PBEsol on the r²SCAN+rVV10 structure": [5.49, 5.49, 5.4], "PBEsol": [5.53, 5.53, 5.42], "LDA": [5.75, 5.75, 5.5]}, "along b (the most polarisable axis in PBEsol)": {"static_permittivity's_numerical_range": {"r²SCAN+rVV10": [55.9, 59.0], "PBEsol": [68.3, 73.2], "LDA": [226, 288]}, "permittivity_between_fields_of_±1_MV_per_cm": {"r²SCAN+rVV10": 215, "PBEsol": 213, "LDA": 177}, "polarisation_gained_in_each_field_uC_per_cm2": {"r²SCAN+rVV10": [33.95, 4.03], "PBEsol": [32.81, 4.7], "LDA": [22.69, 8.42]}, "energy_stored_in_each_field_J_per_cm3": {"r²SCAN+rVV10": [2.64, 1.88], "PBEsol": [3.01, 2.15], "LDA": [3.39, 3.29]}}, "soft_mode_along_a_b_c_per_cm": {"r²SCAN+rVV10": [162, 162, 140], "PBEsol": [146, 146, 136], "LDA": [81, 81, 187]}, "its_share_of_the_ions'_permittivity": {"r²SCAN+rVV10": [0.48, 0.48, 0.12], "PBEsol": [0.52, 0.52, 0.1], "LDA": [0.58, 0.58, 0.31]}, "the_cell's_lowest_and_highest_optical_vibration_per_cm": {"PBEsol": [76, 742]}, "gap_eV": {"r²SCAN+rVV10": 2.65, "PBEsol": 2.21, "LDA": 1.99, "HSE06": 3.78, "dielectric-dependent hybrid": 3.91}, "dielectric-dependent_hybrid's_share_of_exact_exchange": 0.183, "space_group": {"r²SCAN+rVV10": "Fmm2, with a polar distortion", "PBEsol": "Fmm2, with a polar distortion", "LDA": "Fmm2, with a polar distortion"}, "a_b_c_A": {"r²SCAN+rVV10": [4.01, 4.01, 21.197], "PBEsol": [3.995, 3.995, 21.102], "LDA": [3.947, 3.947, 20.956]}, "angles_deg": {"r²SCAN+rVV10": [90.0, 90.0, 89.9], "PBEsol": [90.0, 90.0, 89.9], "LDA": [90.0, 90.0, 90.0]}, "volume_per_formula_unit_A3": {"r²SCAN+rVV10": 170.43, "PBEsol": 168.36, "LDA": 163.25}, "mean_polar_shift_of_Ti_along_a_b_c_A": {"r²SCAN+rVV10": [-0.089, -0.089, 0.0], "PBEsol": [-0.082, -0.082, 0.0], "LDA": [-0.039, -0.039, 0.0]}, "polarisation_of_the_ions'_shifts_by_formal_charges_uC_per_cm2": {"r²SCAN+rVV10": 13.1, "PBEsol": 12.5, "LDA": 6.0}, "mean_angle_at_the_anions_that_join_octahedra_deg": {"r²SCAN+rVV10": 175.1, "PBEsol": 175.4, "LDA": 177.6}, "what_explains_them_in_r²SCAN+rVV10": {"by_element": {"Ba": {"mean_bond_A": 2.802, "shortest_bond_A": 2.736, "coordination": 9.9, "largest_shift_A": 0.07, "mean_PBEsol_born_charge_along_a_b_c_e": [2.73, 2.73, 2.85]}, "Ti": {"mean_bond_A": 1.972, "shortest_bond_A": 1.9, "coordination": 5.6, "largest_shift_A": 0.13, "mean_PBEsol_born_charge_along_a_b_c_e": [6.27, 6.27, 5.56]}, "O": {"largest_shift_A": 0.1, "mean_PBEsol_born_charge_along_a_b_c_e": [-2.96, -2.96, -2.81]}}, "framework's_bonds": {"ideal": 24, "lost": 0, "new": 0}, "valence_edge": {"over_the_mean_potential_at_the_oxygen_cores_eV": 121.88, "elements'_shares": {"O": 0.98}}, "conduction_edge": {"over_the_mean_potential_at_the_oxygen_cores_eV": 124.53, "elements'_shares": {"Ti": 0.9, "O": 0.08}}}, "r²SCAN+rVV10_structure": {"cell_A": [[4.014, 4.014, 0.0], [4.006, -4.006, 0.0], [-2.007, -2.007, -10.598]], "fractional_positions": {"Ba": "0.1794 0.5000 0.3677; 0.9945 0.5000 0.0000; 0.6794 0.0000 0.3677; 0.3117 0.0000 0.6323; 0.4945 0.0000 0.0000; 0.8117 0.5000 0.6323", "Ti": "0.3893 0.5000 0.8099; 0.0793 0.0000 0.1901; 0.8893 0.0000 0.8099; 0.5793 0.5000 0.1901", "O": "0.1626 0.2538 0.8109; 0.1626 0.7462 0.8109; 0.3192 0.5000 0.6271; 0.3517 0.2538 0.1891; 0.6626 0.2462 0.8109; 0.1920 0.0000 0.3729; 0.8192 0.0000 0.6271; 0.0061 0.0000 0.0000; 0.3517 0.7462 0.1891; 0.6626 0.7538 0.8109; 0.8517 0.7538 0.1891; 0.8517 0.2462 0.1891; 0.6920 0.5000 0.3729; 0.5061 0.5000 0.0000"}}, "notes_on_the_results": {"doubts": ["The functionals differ more than twofold on the static permittivity along b (the most polarisable axis in PBEsol).", "The functionals differ more than twofold on the polarisation of its ions' shifts, so their static permittivities are for different states.", "In r²SCAN+rVV10, PBEsol and the LDA a field of 1 MV/cm seems to switch the cell to another polarisation or form, which may even lie slightly lower, so the permittivity between the fields includes that jump, and may not be reversible.", "In r²SCAN+rVV10, PBEsol and the LDA the cell is polar, so its permittivity may be a frozen ferroelectric's, and far from that at room temperature."]}, "run_times": ["a search with the learned potential PET-MAD, 3 runs (16 to 24 atoms): 40 to 81 s each on 16 vCPUs (AMD EPYC).", "PBEsol relaxation in VASP, 10 runs (16 to 24 atoms): 166 to 583 s each on 16 vCPUs (AMD EPYC, Intel Xeon).", "PBEsol forces on displaced atoms in VASP, 6 runs (16 to 24 atoms): 486 to 901 s each on 16 vCPUs (AMD EPYC, Intel Xeon).", "r²SCAN+rVV10 relaxation in VASP, 3 runs (16 to 24 atoms): 628 to 1,218 s each on 16 vCPUs (AMD EPYC).", "PBEsol permittivity and Born charges by perturbation theory in VASP, 4 runs (16 to 24 atoms): 1,006 to 1,341 s each on 16 vCPUs (AMD EPYC, Intel Xeon).", "r²SCAN+rVV10 forces on displaced atoms in VASP, 7 runs (16 to 24 atoms): 663 to 1,448 s each on 16 vCPUs (AMD EPYC).", "r²SCAN+rVV10 relaxation under constant forces in VASP, 5 runs (24 atoms): 1,152 to 2,019 s each on 16 vCPUs (AMD EPYC, Intel Xeon).", "r²SCAN+rVV10 levels on a fine mesh in VASP (24 atoms): 336 s on 16 vCPUs (Intel Xeon).", "PBEsol relaxation under constant forces in VASP, 2 runs (24 atoms): 392 to 735 s each on 16 vCPUs (AMD EPYC, Intel Xeon).", "PBEsol levels on a fine mesh in VASP, 4 runs (16 to 24 atoms): 158 to 291 s each on 16 vCPUs (AMD EPYC).", "LDA relaxation in VASP, 3 runs (16 to 24 atoms): 174 to 607 s each on 16 vCPUs (AMD EPYC, Intel Xeon).", "LDA forces on displaced atoms in VASP, 4 runs (16 to 24 atoms): 439 to 961 s each on 16 vCPUs (AMD EPYC).", "LDA permittivity and Born charges by perturbation theory in VASP (24 atoms): 1,079 s on 16 vCPUs (Intel Xeon).", "LDA relaxation under constant forces in VASP, 3 runs (24 atoms): 292 to 1,270 s each on 16 vCPUs (AMD EPYC, Intel Xeon).", "LDA levels on a fine mesh in VASP (24 atoms): 194 s on 16 vCPUs (AMD EPYC).", "HSE06 single point in VASP, 3 runs (16 to 24 atoms): 410 to 621 s each on 32 vCPUs (AMD EPYC).", "dielectric-dependent hybrid single point in VASP (24 atoms): 527 s on 32 vCPUs (AMD EPYC)."]}